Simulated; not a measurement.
{"formula": "PdPt4Au", "space_group": "P4/mmm", "property": "plasma frequency and Fermi velocity", "method": {"name": "r²SCAN", "program": "The DFT code and BoltzTraP2 26.3.1", "known_error": "In our tests on 28 metals, its plasma frequencies missed the measured ones by 13% in the median and were mostly too high, most of all in the magnets Fe and FeSn, at 1.7 and 2.6 times the measured."}, "notes": ["BoltzTraP2 interpolated the bands from 3570 irreducible k-points. The sums over the Fermi surface are at 300 K, without spin–orbit coupling. The plasma frequency is Drude's, unscreened. All electrons are taken to have one mean free path λ, which isn't calculated. Correlations that make electrons heavier are left out.", "These are the figures of the magnetic order that is given, and can change much with that order."], "caution": "The crystal's structure or ground state is in some doubt; see the notes after the results.", "structure": {"cell": {"a": 2.791, "c": 11.997}, "sites": [["Pd", "1a", 0, 0, 0], ["Pt", "2g", 0, 0, 0.3249], ["Pt", "2h", 0.5, 0.5, 0.1616], ["Au", "1d", 0.5, 0.5, 0.5]], "relaxed_in": "r²SCAN", "starting_structure": "a calculated one from the Alexandria database"}, "values": {"plasma_frequency_eV": 6.15, "rms_fermi_velocity_1e5_m_per_s": 4.17, "resistivity_times_mean_free_path_1e-16_ohm_m2": 6.67, "lowest_plasma_frequency_eV": 5.46, "highest_plasma_frequency_eV": 6.47, "resistivity_times_mean_free_path_along_best_axis_1e-16_ohm_m2": 5.96, "resistivity_times_mean_free_path_along_worst_axis_1e-16_ohm_m2": 8.79, "spin_polarisation_of_current_percent": 6}, "ground_state": {"method": "r²SCAN", "program": "dft", "energy_above_hull_meV_per_atom": 56, "magnetic_order": "ferromagnetic", "kind_of_order_is_decided_in_this_method": false}, "notes_on_the_results": {"notes": ["The plasma frequency is 6.47 eV in the ab plane and 5.46 along c, with a root mean square of 6.15.", "The resistivity times λ is 5.96 × 10⁻¹⁶ Ω m² in the ab plane and 8.79 along c, with a harmonic mean of 6.67.", "The mean plasma frequency is 4.48 eV for the majority spin and 4.21 eV for the minority spin, which add in squares. In these sums the two spins have 0.58 and 0.72 states per eV and atom, with root-mean-square velocities of 4.56 and 3.83 × 10⁵ m/s. With one relaxation time, the current's spin polarisation is 6%, in favour of the majority spin.", "The remaining notes are on the crystal's structure and ground state.", "The magnetic order is undecided, since the lowest states are too close to rank with confidence. DFT often gives a metal weak moments that the real one lacks, so this one's may not be real."]}, "run_times": {"this_property": ["r²SCAN single point with band energies, 17 runs (6 atoms, 972 k-points, spin-polarised): from 13 s (bands at 98 k-points) to 30 s (bands at 320 k-points) on 16 vCPUs, summing to 6.1 min.", "BoltzTraP2, band interpolation and Boltzmann transport, 4 runs (6 atoms, 28 bands): from 25 s (98 irreducible k-points) to 43 s (1,356 irreducible k-points) on 4 vCPUs (AMD EPYC), summing to 2.1 min.", "BoltzTraP2, band interpolation and Boltzmann transport (6 atoms, 28 bands, 3,570 irreducible k-points): 1.8 min on 32 vCPUs (AMD EPYC).", "Together these used 2.7 vCPU-hours."]}}